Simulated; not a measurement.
{"formula": "Sr4GaSb4", "space_group": "P4_2/nmc", "property": "plasma frequency and Fermi velocity", "method": {"name": "r²SCAN+rVV10", "program": "The DFT code and BoltzTraP2 26.3.1", "known_error": "In our tests on 28 metals, its plasma frequencies missed the measured ones by 13% in the median and were mostly too high, most of all in the magnets Fe and FeSn, at 1.7 and 2.6 times the measured."}, "notes": ["BoltzTraP2 interpolated the bands from 100 irreducible k-points. The sums over the Fermi surface are at 300 K, without spin–orbit coupling. The plasma frequency is Drude's, unscreened. All electrons are taken to have one mean free path λ, which isn't calculated. Correlations that make electrons heavier are left out."], "structure": {"origin_choice": 2, "cell": {"a": 9.503, "c": 6.862}, "sites": [["Sr", "8g", 0.25, 0.0129, 0.5497], ["Ga", "2a", 0.75, 0.25, 0.75], ["Sb", "8g", 0.25, 0.5123, 0.0375]], "relaxed_in": "r²SCAN+rVV10", "starting_structure": "a calculated one from the Alexandria database"}, "values": {"plasma_frequency_eV": 1.84, "rms_fermi_velocity_1e5_m_per_s": 3.04, "resistivity_times_mean_free_path_1e-16_ohm_m2": 48.4, "lowest_plasma_frequency_eV": 1.8, "highest_plasma_frequency_eV": 1.87, "resistivity_times_mean_free_path_along_best_axis_1e-16_ohm_m2": 47.1, "resistivity_times_mean_free_path_along_worst_axis_1e-16_ohm_m2": 51.3}, "ground_state": {"method": "r²SCAN+rVV10", "program": "dft", "energy_above_hull_meV_per_atom": 44, "magnetic_order": "none"}, "notes_on_the_results": {"notes": ["The plasma frequency is 1.87 eV in the ab plane and 1.80 along c, with a root mean square of 1.84. On their own k-mesh, these sums have 0.48 states per eV and atom at the Fermi level.", "The resistivity times λ is 47.1 × 10⁻¹⁶ Ω m² in the ab plane and 51.3 along c, with a harmonic mean of 48.4."]}, "run_times": {"this_property": ["r²SCAN+rVV10 single point with band energies, 5 runs (18 atoms, 72 k-points): from 14 s (bands at 24 k-points) to 52 s (bands at 320 k-points) on 16 vCPUs, summing to 2.7 min.", "BoltzTraP2, band interpolation and Boltzmann transport, 3 runs (18 atoms): from 2 s (7 bands, 24 irreducible k-points) to 3 s (8 bands, 100 irreducible k-points) on 4 vCPUs (AMD EPYC), summing to 7 s.", "Together these used 43 vCPU-minutes."]}}